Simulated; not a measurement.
{"formula": "YCuF5", "space_group": "C2/c", "property": "magnetic ordering temperature, exchange couplings and magnons", "method": {"name": "r²SCAN+U (U = 3 eV on Cu) fit to collinear orders' energies, with a classical Monte Carlo", "program": "The DFT code and UppASD 6.0.2", "known_error": "Our tests had too few crystals with such spins to give its error."}, "notes": ["These values belong to the calculated collinear order, which may well not be the real one, and another order would have others.", "The couplings are from the energies of collinear orders, with the relaxed crystal held. 15 runs were made, in cells of up to 28 atoms. The k-meshes have 24 to 48 points.", "The Curie–Weiss temperature is much rougher than an ordering temperature, and can have the wrong sign where couplings compete.", "With the same couplings, quantum spins S would have mean-field and Curie–Weiss temperatures (S + 1)/S times as large as these classical ones.", "With a U the couplings and magnons may still be too strong. Classical spins order too low, which can hide that in the temperature.", "The remaining notes are on the crystal's structure and ground state.", "In our tests on five chlorides and bromides, the gap in r²SCAN with a U was up to 1.5 eV too narrow. We have tested no fluoride, whose gap may be several eV too narrow.", "r²SCAN+U can choose the wrong magnetic order, or give one to a crystal that really has none."], "caution": "Some of these results are doubtful; see the notes after them.", "values": {"neel_temperature_K": null}, "structure": {"cell": {"a": 8.737, "b": 6.935, "c": 7.274, "beta": 113.56}, "sites": [["Y", "4e", 0, 0.4416, 0.25], ["Cu", "4a", 0, 0, 0], ["F", "4e", 0, 0.1131, 0.25], ["F", "8f", 0.0147, 0.3224, 0.9639], ["F", "8f", 0.2314, 0.0358, 0.6237]], "relaxed_in": "r²SCAN+U (U = 3 eV on Cu)", "starting_structure": "a calculated one from the Alexandria database"}, "ground_state": {"method": "r²SCAN+U", "program": "dft", "energy_above_hull_meV_per_atom": 57, "magnetic_order": "antiferromagnetic"}, "notes_on_the_results": {"notes": ["Without a U, this fit gave KCuF₃ five times its measured temperature, so with spins on Cu none of the figures below is given as a value.", "They are fitted to E = −Σ J e·e over pairs of unit vectors, so a positive J favours parallel spins. There are 6 couplings, out to 7.3 Å, which take in those of longer bonds. Of the couplings, 4 are too small to tell from none, and taken as none. The fit misses the energies by 0.13 meV per spin, where those energies span 7.1 meV per spin. So large a misfit could hide weak couplings that matter, so the results are rough. The spins are Cu 1.0 μB, by the orders' net moments.", "The chief couplings in meV, each with the first atom's number of such neighbours and how their spins lie: Cu–Cu −3.42 (2 at 3.64 Å, opposed), +0.16 (2 at 6.94 Å, parallel).", "All of one atom's couplings add up to: Cu +7.17 meV. In such a sum each counts as positive where it favours this order. In the model, parallel spins lie 6.8 meV per spin above this order, with the structure held.", "In the model this order is stable against every small turn, so no spiral, canting or other order lies lower.", "In a classical Monte Carlo (UppASD) it orders at 5.5 K, against 28 K in mean field. In one direction its order has next to no stiffness, since its layers or chains are hardly coupled or since couplings cancel, and a lone layer or chain of such spins never quite orders. So the Monte Carlo's figure is only an estimate: the temperature at which the order spreads across the finite sample that was simulated, or across one of its layers. Whether and where the real crystal orders would depend on its anisotropy and on quantum fluctuations, which are left out. The Curie–Weiss temperature is −25 K for these classical spins.", "Magnons, by UppASD's linear spin-wave theory without anisotropy: their band is 15 meV wide, and long waves travel at 7.6 km/s in the fastest direction. The long waves' speed in the slowest direction couldn't be settled."]}, "run_times": {"this_property": ["r²SCAN+U single point, 2 runs (14 atoms, 48 k-points, spin-polarised): 16 to 19 s each on 4 vCPUs (AMD EPYC).", "r²SCAN+U single point, 13 runs (28 atoms, spin-polarised): from 11 s (24 k-points) to 32 s (30 k-points) on 16 vCPUs (AMD EPYC), summing to 3.5 min.", "UppASD, classical Heisenberg Monte Carlo temperature scan with the model's ground state and spin waves (2 spins and 4 couplings per cell, supercells of some thousands of spins): 23 s on 16 vCPUs (AMD EPYC).", "Together these used 64 vCPU-minutes."]}}